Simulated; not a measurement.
{"formula": "CaReO4Cl·2H2O", "space_group": "Cmcm", "property": "phonon spectrum", "method": {"name": "harmonic phonons by finite displacements in r²SCAN", "program": "Our DFT code for the forces and phonopy 4.13 for the interpolation, with our own scripts for the force constants and sums", "known_error": "In our tests of r²SCAN, 11 of 136 crystals with a measured structure had an imaginary mode, and in 7 crystals whose lowest mode was at 20i to 73i cm⁻¹, VASP's lay within 9 cm⁻¹ of it."}, "notes": ["The LO–TO splitting is from Born charges and ε∞ found by perturbation theory in our DFT code with r²SCAN.", "The optical frequencies at Γ are without the shift of the longitudinal modes.", "The zone's boundary is listed only where a wave doubles the cell.", "A negative frequency is an imaginary one.", "Wavevectors q are in the reciprocal axes of the conventional cell. After ≡ comes the shortest equivalent one.", "The values leave out spin–orbit coupling.", "The remaining notes are on the crystal's structure and ground state.", "The gap in r²SCAN is typically 20 to 30% too narrow, by our tests."], "caution": "Some of these results are doubtful; see the notes after them.", "values": {"has_imaginary_modes": null, "highest_frequency_cm-1": 3498, "optical_frequencies_at_gamma_cm-1": [-12, 57, 71, 77, 80, 83, 89, 97, 98, 100, 113, 118, 125, 140, 154, 162, 166, 167, 175, 177, 197, 203, 207, 213, 216, 230, 232, 237, 241, 251, 294, 297, 306, 312, 313, 320, 324, 324, 326, 332, 350, 350, 353, 517, 548, 554, 600, 631, 639, 727, 730, 738, 758, 817, 858, 928, 951, 952, 954, 960, 1000, 1038, 1045, 1631, 1651, 1656, 1688, 3371, 3374, 3380, 3381, 3383, 3387, 3448, 3472], "highest_longitudinal_frequency_at_gamma_cm-1": 3498, "frequencies_at_zone_boundary_cm-1": {"q = (1, 0, 0) ≡ (0, 1, 0)": [17, 41, 49, 49, 63, 67, 73, 73, 74, 91, 92, 95, 98, 104, 125, 132, 134, 150, 154, 165, 168, 179, 185, 211, 211, 212, 212, 213, 229, 233, 240, 246, 260, 300, 305, 306, 312, 312, 315, 317, 322, 324, 334, 350, 353, 358, 517, 548, 555, 623, 631, 639, 727, 729, 738, 759, 818, 857, 939, 951, 952, 955, 959, 1020, 1039, 1045, 1631, 1651, 1656, 1691, 3371, 3374, 3380, 3381, 3383, 3388, 3449, 3497], "q = (1/2, 1/2, 0)": [45, 57, 61, 62, 62, 70, 74, 77, 78, 92, 98, 99, 107, 115, 115, 125, 130, 140, 150, 171, 177, 178, 183, 195, 204, 206, 210, 229, 234, 237, 240, 241, 241, 297, 299, 305, 308, 310, 321, 330, 337, 338, 338, 345, 347, 348, 531, 534, 577, 587, 635, 636, 727, 737, 737, 748, 817, 858, 944, 945, 951, 952, 990, 1000, 1042, 1042, 1634, 1653, 1659, 1685, 3371, 3374, 3374, 3383, 3387, 3417, 3440, 3477], "q = (1, 0, 1/2) ≡ (0, 1, 1/2)": [49, 49, 52, 52, 61, 61, 72, 72, 89, 89, 92, 92, 102, 102, 125, 125, 149, 149, 159, 159, 175, 175, 200, 200, 207, 207, 212, 212, 229, 229, 241, 241, 274, 274, 305, 305, 311, 311, 321, 321, 340, 340, 341, 341, 343, 343, 535, 535, 580, 580, 660, 660, 673, 673, 795, 795, 827, 827, 941, 941, 956, 956, 995, 995, 1042, 1042, 1641, 1641, 1673, 1673, 3377, 3377, 3385, 3385, 3386, 3386, 3459, 3459], "q = (1/2, 1/2, 1/2)": [51, 51, 61, 61, 66, 66, 82, 82, 84, 84, 96, 96, 108, 108, 117, 117, 143, 143, 165, 165, 173, 173, 190, 190, 212, 212, 220, 220, 221, 221, 240, 240, 277, 277, 299, 299, 306, 306, 328, 328, 338, 338, 342, 342, 347, 347, 554, 554, 561, 561, 662, 662, 675, 675, 796, 796, 826, 826, 931, 931, 956, 956, 1003, 1003, 1041, 1041, 1646, 1646, 1668, 1668, 3377, 3377, 3378, 3378, 3398, 3398, 3455, 3455], "q = (0, 0, 1/2)": [54, 54, 58, 58, 61, 61, 70, 70, 82, 82, 90, 90, 108, 108, 133, 133, 141, 141, 164, 164, 169, 169, 199, 199, 202, 202, 214, 214, 228, 228, 250, 250, 273, 273, 307, 307, 312, 312, 321, 321, 336, 336, 341, 341, 344, 344, 534, 534, 577, 577, 661, 661, 681, 681, 795, 795, 831, 831, 939, 939, 956, 956, 1000, 1000, 1041, 1041, 1641, 1641, 1672, 1672, 3377, 3377, 3386, 3386, 3391, 3391, 3457, 3457]}, "dispersion_cm-1": {"(ζ, 0, 0)": {"ζ = 0": [-12, 0, 0, 0, 57, 71, 77, 80, 83, 91, 97, 98, 99, 113, 118, 125, 140, 154, 162, 166, 175, 177, 197, 203, 207, 213, 216, 222, 230, 232, 237, 241, 251, 297, 297, 305, 312, 313, 320, 323, 324, 332, 348, 350, 350, 353, 517, 548, 554, 600, 631, 639, 727, 730, 738, 758, 817, 858, 928, 951, 952, 960, 991, 1000, 1038, 1045, 1631, 1656, 1658, 1688, 3371, 3374, 3380, 3381, 3383, 3417, 3448, 3472], "ζ = 1/2*": [52, 55, 56, 62, 66, 68, 71, 74, 83, 89, 100, 103, 104, 112, 118, 126, 130, 142, 149, 171, 177, 178, 184, 197, 203, 207, 210, 227, 235, 238, 239, 241, 242, 294, 299, 309, 309, 310, 318, 332, 337, 337, 338, 346, 346, 348, 531, 533, 576, 587, 635, 636, 727, 737, 738, 748, 817, 859, 939, 949, 951, 952, 991, 999, 1042, 1042, 1634, 1653, 1659, 1685, 3371, 3374, 3374, 3383, 3387, 3417, 3441, 3476], "ζ = 1": [17, 41, 49, 49, 63, 67, 73, 73, 74, 91, 92, 95, 98, 104, 125, 132, 134, 150, 154, 165, 168, 179, 185, 211, 211, 212, 212, 213, 229, 233, 240, 246, 260, 300, 305, 306, 312, 312, 315, 317, 322, 324, 334, 350, 353, 358, 517, 548, 555, 623, 631, 639, 727, 729, 738, 759, 818, 857, 939, 951, 952, 955, 959, 1020, 1039, 1045, 1631, 1651, 1656, 1691, 3371, 3374, 3380, 3381, 3383, 3388, 3449, 3497]}, "(0, ζ, 0)": {"ζ = 0": [-12, 0, 0, 0, 57, 71, 77, 80, 83, 89, 97, 98, 103, 113, 118, 125, 140, 154, 162, 166, 167, 177, 197, 203, 204, 207, 213, 216, 230, 232, 237, 250, 259, 294, 297, 305, 312, 313, 320, 323, 324, 326, 332, 350, 353, 358, 517, 548, 554, 628, 631, 639, 727, 729, 738, 758, 817, 872, 928, 951, 952, 954, 960, 1021, 1039, 1045, 1631, 1651, 1656, 1688, 3371, 3374, 3380, 3381, 3383, 3387, 3448, 3498], "ζ = 1/2*": [8, 22, 29, 41, 66, 67, 72, 76, 76, 91, 96, 98, 100, 106, 125, 129, 136, 152, 158, 165, 168, 178, 190, 207, 209, 210, 212, 214, 229, 233, 238, 248, 259, 299, 299, 305, 312, 312, 319, 322, 323, 324, 333, 350, 353, 358, 517, 548, 554, 625, 631, 639, 727, 729, 738, 759, 818, 864, 934, 951, 952, 955, 960, 1020, 1039, 1046, 1631, 1651, 1656, 1690, 3371, 3373, 3380, 3381, 3383, 3388, 3448, 3498], "ζ = 1": [17, 41, 49, 49, 63, 67, 73, 73, 74, 91, 92, 95, 98, 104, 125, 132, 134, 150, 154, 165, 168, 179, 185, 211, 211, 212, 212, 213, 229, 233, 240, 246, 260, 300, 305, 306, 312, 312, 315, 317, 322, 324, 334, 350, 353, 358, 517, 548, 555, 623, 631, 639, 727, 729, 738, 759, 818, 857, 939, 951, 952, 955, 959, 1020, 1039, 1045, 1631, 1651, 1656, 1691, 3371, 3374, 3380, 3381, 3383, 3388, 3449, 3497]}, "(0, 0, ζ)": {"ζ = 0": [-12, 0, 0, 0, 57, 71, 77, 83, 85, 89, 97, 98, 99, 113, 119, 125, 140, 162, 166, 167, 172, 175, 177, 197, 203, 209, 213, 216, 230, 232, 241, 251, 272, 294, 297, 305, 312, 320, 321, 323, 324, 326, 332, 350, 350, 353, 517, 553, 554, 600, 631, 639, 727, 729, 758, 770, 817, 858, 928, 952, 954, 960, 997, 1000, 1038, 1045, 1631, 1651, 1656, 1688, 3374, 3380, 3381, 3383, 3387, 3400, 3448, 3472], "ζ = 1/4*": [30, 31, 34, 49, 59, 72, 73, 80, 81, 89, 90, 93, 106, 108, 120, 136, 139, 154, 158, 168, 175, 175, 181, 197, 206, 208, 210, 215, 223, 241, 245, 249, 263, 290, 301, 308, 311, 320, 320, 321, 327, 331, 335, 347, 348, 350, 522, 548, 560, 593, 639, 650, 692, 722, 765, 802, 812, 851, 931, 948, 955, 959, 998, 1000, 1039, 1044, 1634, 1648, 1661, 1684, 3374, 3381, 3383, 3383, 3387, 3398, 3449, 3467], "ζ = 1/2": [54, 54, 58, 58, 61, 61, 70, 70, 82, 82, 90, 90, 108, 108, 133, 133, 141, 141, 164, 164, 169, 169, 199, 199, 202, 202, 214, 214, 228, 228, 250, 250, 273, 273, 307, 307, 312, 312, 321, 321, 336, 336, 341, 341, 344, 344, 534, 534, 577, 577, 661, 661, 681, 681, 795, 795, 831, 831, 939, 939, 956, 956, 1000, 1000, 1041, 1041, 1641, 1641, 1672, 1672, 3377, 3377, 3386, 3386, 3391, 3391, 3457, 3457]}}, "density_of_states": {"bin_width_cm-1": 200, "percent_of_modes": [30, 29, 5, 8, 9, 4, 0, 0, 5, 0, 0, 0, 0, 0, 0, 0, 7, 3], "percent_imaginary": "<0.1"}, "mean_frequency_cm-1": null, "zero_point_energy_meV_per_atom": null, "vibrational_entropy_J_per_K_mol_atoms": null, "isochoric_heat_capacity_J_per_K_mol_atoms": null}, "structure": {"cell": {"a": 7.033, "b": 14.19, "c": 6.653}, "sites": [["Ca", "4c", 0, 0.091, 0.25], ["Re", "4c", 0, 0.742, 0.25], ["O", "8e", 0.2024, 0, 0], ["O", "8f", 0, 0.1853, 0.5424], ["O", "8g", 0.1989, 0.6711, 0.25], ["H", "16h", 0.2101, 0.4556, 0.0658], ["Cl", "4c", 0, 0.3848, 0.25]], "relaxed_in": "r²SCAN", "starting_structure": "a measured one from the Crystallography Open Database"}, "ground_state": {"method": "r²SCAN", "program": "our DFT code", "energy_above_hull_meV_per_atom": 0, "magnetic_order": "none"}, "notes_on_the_results": {"notes": ["The force constants are from frozen waves at 6 distinct wavevectors, on a superlattice that is at least 13 Å across. One more wave was calculated, where the interpolation was imaginary.", "It isn't settled whether any mode is imaginary. The lowest calculated mode is 12i cm⁻¹ at Γ. That mode's stiffness is within the calculation's noise of zero. It has 100% of its kinetic energy on O. O moves furthest.", "The sums over the modes don't count as values, since they need every mode to be real, which is in doubt. With every imaginary mode taken as a real one of the same size, the sums over the zone give a mean frequency of 753 cm⁻¹, a zero-point energy of 140.1 meV per atom, and at 298 K an entropy of 19.8 and a heat capacity of 15.7 J/(K·mol of atoms). The lowest gap in the spectrum runs from 358 to 517 cm⁻¹.", "The dispersion's lines are in the reciprocal axes of the conventional cell, and run from Γ up to the wave that doubles the primitive cell. A point with * is interpolated, which is least sure for the lowest branches, and can make a real mode imaginary. At ζ = 0 the longitudinal modes have their shift for that direction. Here the interpolation may well make the lowest modes too soft."]}, "run_times": {"this_property": ["Our DFT code, r²SCAN single point, 2 runs (26 atoms): 20 s (96 k-points) and 22 s (48 k-points) on 4 vCPUs (AMD EPYC).", "Our DFT code, r²SCAN single point, 112 runs: from 8 s (26 atoms, 48 k-points) to 2.1 min (208 atoms, 12 k-points) on 16 vCPUs (AMD EPYC), summing to 49 min.", "Our DFT code, r²SCAN DFPT permittivity and Born charges with their ground state (26 atoms, 36 k-points, further k-points of its own for the field's response): 13 s on 16 vCPUs (AMD EPYC).", "phonopy, phonon spectrum and thermal properties from given force constants (26 atoms): 7 s on 4 vCPUs (AMD EPYC).", "phonopy, phonon density of states from given force constants (26 atoms): 4 s on 4 vCPUs (AMD EPYC).", "phonopy, phonon dispersion from given force constants (26 atoms): 2 s on 4 vCPUs (AMD EPYC).", "Together these used 13 vCPU-hours."]}}